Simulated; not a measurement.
{"formula": "CsRb4I5", "space_group": "R-3m", "property": "band gap under pressure", "method": {"name": "r²SCAN+rVV10, from cells of slightly less and more volume with the shape and atoms relaxed, at 0 K", "program": "dft", "known_error": "In our tests of r²SCAN on nine mostly stiff crystals without moments, the gap's dE/d ln V was on average 1.0 eV from the measured one and its dE/dP 7 meV per GPa, though a soft crystal's error per GPa can be many times that."}, "notes": ["The slopes leave out spin–orbit coupling, which can change them.", "The remaining notes are on the crystal's structure and ground state.", "The gap of a halide in r²SCAN+rVV10 is typically 25 to 35% too narrow, by our tests.", "With spin–orbit coupling a gap in r²SCAN+rVV10 is usually too narrow, so it needn't be nearer the real one than the gap without."], "values": {"gap_slope_with_pressure_meV_per_GPa": 192, "gap_slope_with_log_volume_eV": -2.36, "least_direct_gap_slope_with_log_volume_eV": -2.36, "hydrostatic_bulk_modulus_GPa": 12.3}, "structure": {"cell": {"a": 5.209, "c": 64.032}, "sites": [["Cs", "3a", 0, 0, 0], ["Rb", "6c", 0, 0, 0.1992], ["Rb", "6c", 0, 0, 0.4024], ["I", "3b", 0, 0, 0.5], ["I", "6c", 0, 0, 0.1016], ["I", "6c", 0, 0, 0.2968]], "relaxed_in": "r²SCAN+rVV10", "starting_structure": "a calculated one from the Alexandria database"}, "ground_state": {"method": "r²SCAN+rVV10", "program": "dft", "energy_above_hull_meV_per_atom": 9, "band_gap_eV": 4.41, "band_gap_with_spin_orbit_eV": 4.11, "magnetic_order": "none"}, "notes_on_the_results": {"notes": ["With 2% less and more volume (steps of 0.02 in ln V), and the shape and atoms relaxed, the pressure changes by +0.26 and −0.23 GPa, which is a bulk modulus of 12.3 GPa. Each 1% of volume changes a by 0.35% and c by 0.31%.", "The r²SCAN+rVV10 gap changes by +48 meV when squeezed and by −47 meV when stretched, so dE/d ln V is −2.36 eV and dE/dP is 191.6 meV per GPa.", "The gap stays direct, so the least direct gap has nearly the same slope."]}, "run_times": {"this_property": ["r²SCAN+rVV10 relaxation in a fixed cell, 5 runs (10 atoms, 100 k-points): from 7 s (1 step) to 16 s (2 steps) on 16 vCPUs (Intel Xeon), summing to 57 s.", "r²SCAN+rVV10 single point with band energies, 3 runs (10 atoms, 25 k-points, bands at 16 k-points): 21 to 25 s each on 4 vCPUs (Intel Xeon), summing to 67 s.", "Together these used 20 vCPU-minutes."]}}